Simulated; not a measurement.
{"formula": "C16H11BrN2O3", "space_group": "P-1", "property": "effective masses", "method": {"name": "r²SCAN+rVV10 without spin–orbit coupling or phonons, as the bare bands' conductivity masses, averaged over each edge's carriers at 300 K", "program": "The DFT code and BoltzTraP2 26.3.1"}, "notes": ["A carrier's mass is the harmonic mean over directions.", "The distance to the next band is the least at one k-point, among the states within 0.1 eV of the edge.", "A density-of-states mass gives the effective density of states at 300 K, and can lie under the conductivity mass where a band isn't parabolic.", "Values are capped at 50 mₑ. A heavier mass is only rough, and the interpolation's noise can make it far too light.", "Coordinates of k are in the reciprocal axes of the conventional cell.", "The remaining notes are on the crystal's structure and ground state.", "In a crystal of molecules, the gap in r²SCAN+rVV10 was typically 35 to 45% narrower than by G₀W₀ in our tests."], "structure": {"cell": {"a": 8.518, "b": 9.781, "c": 9.833, "alpha": 112.76, "beta": 108.04, "gamma": 101.73}, "sites": [["C", "2i", 0.0356, 0.1062, 0.2096], ["C", "2i", 0.0525, 0.2611, 0.5865], ["C", "2i", 0.0561, 0.5162, 0.3425], ["C", "2i", 0.0814, 0.8593, 0.152], ["C", "2i", 0.0942, 0.4247, 0.6766], ["C", "2i", 0.0992, 0.2247, 0.9275], ["C", "2i", 0.1064, 0.2763, 0.2832], ["C", "2i", 0.1482, 0.9794, 0.8681], ["C", "2i", 0.1583, 0.0265, 0.2177], ["C", "2i", 0.185, 0.1978, 0.5991], ["C", "2i", 0.2155, 0.1428, 0.9384], ["C", "2i", 0.2712, 0.5244, 0.78], ["C", "2i", 0.3396, 0.1233, 0.2836], ["C", "2i", 0.3616, 0.2977, 0.7008], ["C", "2i", 0.3907, 0.2857, 0.3508], ["C", "2i", 0.4036, 0.4604, 0.7911], ["H", "2i", 0.0854, 0.816, 0.4952], ["H", "2i", 0.1325, 0.5445, 0.2792], ["H", "2i", 0.1483, 0.5715, 0.4715], ["H", "2i", 0.1477, 0.3526, 0.9738], ["H", "2i", 0.1513, 0.0708, 0.5271], ["H", "2i", 0.236, 0.9138, 0.8732], ["H", "2i", 0.3047, 0.6514, 0.8511], ["H", "2i", 0.3576, 0.2076, 0.9986], ["H", "2i", 0.466, 0.2497, 0.7076], ["H", "2i", 0.4585, 0.4627, 0.1297], ["H", "2i", 0.4706, 0.639, 0.5958], ["O", "2i", 0.0129, 0.6537, 0.7237], ["O", "2i", 0.1637, 0.6401, 0.0749], ["O", "2i", 0.292, 0.8221, 0.3303], ["N", "2i", 0.189, 0.768, 0.187], ["N", "2i", 0.2759, 0.3627, 0.3543], ["Br", "2i", 0.4835, 0.9611, 0.7433]], "relaxed_in": "r²SCAN+rVV10", "starting_structure": "a measured one from the Crystallography Open Database"}, "values": {"electron_mass_mₑ": 18, "electron_masses_by_direction_mₑ": {"at 15° from b": 8.2, "at 16° from the normal to the ab plane": 35, "at 16° from a": "over 50"}, "electron_density_of_states_mass_mₑ": 9.6, "effective_density_of_conduction_states_at_300_K_per_cm3": 7.5e+20, "conduction_bottom_at": "zone-boundary point k = (0, 0.5, −0.5)", "distance_to_the_next_conduction_band_eV": 0.05, "hole_mass_mₑ": 4.0, "hole_masses_by_direction_mₑ": {"at 16° from b": 2.9, "at 14° from the normal to the ab plane": 3.4, "at 18° from the normal to the bc plane": 9.2}, "hole_density_of_states_mass_mₑ": 3.7, "effective_density_of_valence_states_at_300_K_per_cm3": 1.8e+20, "valence_top_at": "zone-boundary point k = (0.5, −0.5, 0)", "distance_to_the_next_valence_band_eV": 0.14}, "ground_state": {"method": "r²SCAN+rVV10", "program": "dft", "energy_above_hull_meV_per_atom": 383, "magnetic_order": "none"}, "notes_on_the_results": {"notes": ["Electrons, whose edge lies at the zone-boundary point k = (0, 0.5, −0.5): 8.21 mₑ at 15° from b, 35.1 at 16° from the normal to the ab plane and 84 at 16° from a, with a harmonic mean of 18.5. Their density-of-states mass, with all bands and valleys, is 9.62 mₑ. At the edge's own wavevector, the next band lies 0.16 eV higher. Among the states within 0.1 eV of the edge, that vertical distance falls to about 0.05 eV."], "on_the_method": {"known_error": "We have no test on crystals of molecules or on bands as narrow as its electrons' and holes', whose masses depend strongly on the functional, and whose real carriers often hop as small polarons."}}, "run_times": {"this_property": ["r²SCAN+rVV10 single point with band energies, 4 runs (66 atoms, 18 k-points): from 48 s (bands at 50 k-points) to 2.7 min (bands at 320 k-points) on 16 vCPUs, summing to 5.5 min.", "BoltzTraP2, band interpolation and Boltzmann transport (66 atoms, 4 bands, 308 irreducible k-points): 2 s on 4 vCPUs (AMD EPYC).", "Together these used 88 vCPU-minutes."]}}